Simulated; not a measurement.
{"formula": "Ca2Fe2Si5O14(OH)", "space_group": "P-1", "property": "band gap and magnetic moments under pressure", "method": {"name": "r²SCAN+U (U = 2.5 eV on Fe), from cells of slightly less and more volume with the shape and atoms relaxed, at 0 K", "program": "dft", "known_error": "In our tests of r²SCAN on nine mostly stiff crystals without moments, the gap's dE/d ln V was on average 1.0 eV from the measured one and its dE/dP 7 meV per GPa, though a soft crystal's error per GPa can be many times that, and those tests say nothing of a magnet's slopes."}, "notes": ["The remaining notes are on the crystal's structure and ground state.", "In our tests on oxides, the gap in r²SCAN with a U missed measured ones by 0.5 eV on average, and was about as often too wide as too narrow.", "r²SCAN+U can choose the wrong magnetic order, or give one to a crystal that really has none."], "structure": {"cell": {"a": 6.716, "b": 7.475, "c": 11.619, "alpha": 104.12, "beta": 91.69, "gamma": 93.82}, "sites": [["Ca", "2i", 0.1414, 0.2806, 0.4421], ["Ca", "2i", 0.3008, 0.7387, 0.022], ["Fe", "2i", 0.0588, 0.0952, 0.1438], ["Fe", "2i", 0.1842, 0.5467, 0.7355], ["H", "2i", 0.4772, 0.3865, 0.5951], ["Si", "2i", 0.1063, 0.8272, 0.3352], ["Si", "2i", 0.211, 0.3063, 0.9464], ["Si", "2i", 0.3106, 0.4877, 0.2144], ["Si", "2i", 0.341, 0.7875, 0.553], ["Si", "2i", 0.4256, 0.9605, 0.8142], ["O", "2i", 0.0281, 0.1794, 0.9776], ["O", "2i", 0.0564, 0.0105, 0.2971], ["O", "2i", 0.082, 0.3041, 0.6423], ["O", "2i", 0.1251, 0.3731, 0.2564], ["O", "2i", 0.1571, 0.4691, 0.8854], ["O", "2i", 0.1833, 0.6298, 0.5793], ["O", "2i", 0.2263, 0.8955, 0.467], ["O", "2i", 0.2488, 0.8163, 0.8395], ["O", "2i", 0.2502, 0.7045, 0.2366], ["O", "2i", 0.3395, 0.4261, 0.0696], ["O", "2i", 0.3643, 0.0483, 0.1201], ["O", "2i", 0.3727, 0.1775, 0.8711], ["O", "2i", 0.4352, 0.9332, 0.6713], ["O", "2i", 0.4655, 0.3026, 0.5124], ["O", "2i", 0.4786, 0.5204, 0.7192]], "relaxed_in": "r²SCAN+U (U = 2.5 eV on Fe)", "starting_structure": "a calculated one from the Materials Project"}, "values": {"gap_slope_with_pressure_meV_per_GPa": -15.2, "gap_slope_with_log_volume_eV": 1.49, "least_direct_gap_slope_with_log_volume_eV": 1.5, "log_moment_slope_with_log_volume": 0.02, "hydrostatic_bulk_modulus_GPa": 97.9}, "ground_state": {"method": "r²SCAN+U", "program": "dft", "energy_above_hull_meV_per_atom": 1, "band_gap_eV": 1.01, "magnetic_order": "antiferromagnetic"}, "notes_on_the_results": {"notes": ["With 2% less and more volume (steps of 0.02 in ln V), and the shape and atoms relaxed, in the same magnetic order, the pressure changes by +2.05 and −1.87 GPa, which is a bulk modulus of 97.9 GPa. Each 1% of volume changes a by 0.40%, b by 0.36% and c by 0.28%, and the angles too.", "The r²SCAN+U gap changes by −26 meV when squeezed and by +34 meV when stretched, so dE/d ln V is 1.49 eV and dE/dP is −15.2 meV per GPa.", "The gap stays direct, so the least direct gap has nearly the same slope.", "The integral of the spin density's size, which is 0.36 μB per atom, changes by −0.03% when squeezed and by +0.03% when stretched, so d ln m/d ln V is 0.02."]}, "run_times": {"this_property": ["r²SCAN+U relaxation in a fixed cell, 11 runs (100 atoms, 45 k-points, spin-polarised): from 5.3 min (6 steps) to 11 min (7 steps) on 16 vCPUs (AMD EPYC), summing to 83 min.", "r²SCAN+U single point with band energies, 3 runs (100 atoms, 45 k-points, bands at 42 k-points, spin-polarised): 3.0 to 5.3 min each on 16 vCPUs (AMD EPYC), summing to 12 min.", "Together these used 25 vCPU-hours."]}}